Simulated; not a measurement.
{"formula": "TmCd", "space_group": "Pm-3m", "property": "the elastic constants, and the bulk, shear and Young's moduli, in a hybrid", "method": {"name": "small strains in a hybrid, starting from the crystal as relaxed in r²SCANh", "program": "dft", "run_in": "r²SCANh", "as_run": ["The DFT code strained the relaxed crystal in r²SCANh. Its stresses are corrected for a coarse k-mesh by runs of r²SCAN. r²SCAN has next to no gap there, so that correction is rough. With unscreened exchange a metal's shear constants may be further off."], "in_general": "The crystal is strained slightly along each independent direction, in the hybrid that relaxed it and its own magnetic order. Each cell's atoms are relaxed on a coarse k-mesh, and r²SCAN's change of stress on a fine one corrects for that, except in a magnetic or correlated insulator, or where a strain nearly closes r²SCAN's gap. The moduli are Hill's means at 0 K. The DFT code relaxes the crystal and each strained cell's atoms, and gives the stresses. Our own scripts combine them and fit the constants.", "caveats": ["Those differ slightly, which adds to the error of any difference between the runs, and can by itself fail a check.", "Our PAW files hold the 4f electrons of Tm in the core, as those of a trivalent ion, so its 4f moments and levels are left out unless a method treats that shell by name."]}, "caution": "Some of these results are doubtful; see the notes after them.", "values": {"bulk_modulus_in_GPa": 67, "shear_modulus_in_GPa": 36, "Young's_modulus_in_GPa": 91}, "structure": {"cell": {"a": 3.668}, "sites": [["Tm", "1a", 0, 0, 0], ["Cd", "1b", 0.5, 0.5, 0.5]], "relaxed_in": "r²SCANh", "starting_structure": "a measured one from the Crystallography Open Database"}, "notes_on_the_results": {"notes": ["The DFT code strained the relaxed crystal in r²SCANh. Its stresses are corrected for a coarse k-mesh by runs of r²SCAN. r²SCAN has next to no gap there, so that correction is rough. With unscreened exchange a metal's shear constants may be further off.", "Elastic constants in GPa (atoms relaxed under strains of about 2%): C₁₁ = 92.1, C₁₂ = 54.9, C₄₄ = 55.0.", "A polycrystal, by Hill's mean: bulk modulus 67.3 GPa, shear modulus 35.6 GPa, Young's modulus 90.9 GPa, Poisson's ratio 0.27.", "With 1,372 k-points on the coarse mesh in place of 864, the bulk and shear moduli are 67.3 and 35.5 GPa, and single strains' stiffnesses move by up to 1%.", "Held at the hybrid's lattice and not its own, and with its atoms relaxed, r²SCAN gives a bulk modulus of 66.6 GPa and a shear modulus of 32.8 GPa."], "on_the_method": {"caveats": ["With 1,372 k-points on the coarse mesh in place of 864, the bulk and shear moduli are 67.3 and 35.5 GPa, and single strains' stiffnesses move by up to 1%."]}}, "run_times": {"this_calculation": ["r²SCAN relaxation in a fixed cell for the elastic constants (2 atoms, 22×22×22 k-mesh, 1 step): 18 s on 4 vCPUs (Intel Xeon).", "r²SCAN relaxation in a fixed cell for the elastic constants, 2 runs (2 atoms, 22×22×22 k-mesh, 1 step): 20 to 25 s each on 16 vCPUs.", "r²SCANh relaxation in a fixed cell for the elastic constants, 2 runs (2 atoms, 864 k-points, 1 step): 90 s to 2.3 min each on 16 vCPUs (AMD EPYC).", "r²SCAN single point for the elastic constants, 4 runs (2 atoms): from 11 s (864 k-points) to 14 s (1,372 k-points) on 4 vCPUs (Intel Xeon), summing to 49 s.", "r²SCAN single point for the elastic constants, 2 runs (2 atoms, 22×22×22 k-mesh): 44 to 48 s each on 4 vCPUs (Intel Xeon).", "r²SCANh single point for the elastic constants, 2 runs (2 atoms, 1,372 k-points): 86 s to 2.3 min each on 16 vCPUs (AMD EPYC).", "Together these used 2.4 vCPU-hours."]}}